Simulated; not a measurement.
{"property": "core-level binding energies and their shifts (XPS)", "surface": "bare Cu(111)", "species": "NEt3 (triethylamine), adsorbed whole. Its H is near enough to the surface's Cu for a long or partial bond.", "structure_from": "r²SCAN+rVV10 in our DFT code relaxed it, after a search with a learned potential. It's the lowest structure found in which the adsorbate stays whole, and its reactions, which may lead lower, weren't searched for. In that functional it lies at -1.00 eV from the clean slab and the free adsorbate.", "series": ["Core levels after adsorption of NEt3 on the close-packed faces of bare metals, changing the metal", "Core levels after adsorption of NEt3 on the metals, nitrides and oxides that meet in selective deposition, changing the surface"], "slab": "The slab was cut from the bulk crystal, with 4 atomic layers. The lowest 2 are held at the bulk's places. Here its cell has 64 Cu, 6 C, N and 15 H in all, on 0.88 nm², which makes 1.14 of the added species per nm².", "definition": "A binding energy is the energy that takes one electron out of that atom's core shell, with the other electrons relaxed and the nuclei held, as in the main line of an X-ray photoelectron spectrum (XPS). It counts from the Fermi level. For a shift from a gas, the clean face's work function is added. A shift is this line less the other, so that a positive one is a higher binding energy. Its initial-state part is the change in the depth of the shell's Kohn–Sham level without a hole, and its final-state part is the rest, which is negative where the hole is better screened. Satellites, multiplets and vibrations are left out.", "method": "Plane-wave PAW DFT in VASP 6.6.1, in r²SCAN, RPBE and PBEsol, all on that one structure, with a cutoff of 450 eV, real-space projectors, Gaussian smearing of 0.15 eV, a shifted 4×4 mesh, and the Coulomb kernel cut off across the vacuum. The PAW files are Cu, C, N_GW and H. Each energy is the difference of two self-consistent total energies, with and without the hole (ΔSCF). The hole is spherical and has no spin, and the rest of the core is frozen. The runs have no spin. The electron goes to the Fermi level. Our own classical correction, for a charge and its mirror image with the calculated dipole, takes out the repulsion of the hole's periodic images. Charges are Bader's, from critic2, and count the hole's own. They're only a rough guide to a shift, since a hole makes its atom's basin swell, and the border between two atoms of one element moves easily. So a species' gain of Bader electrons overstates what the hole draws from the slab, most of all where its atom is bonded to the surface. A bond here is a distance within about 0.4 Å of the sum of two covalent radii.", "scale": "The calculation gives only differences, so each functional is made to match one measured line of each element, which no shift depends on: N 1s at 405.52 eV in NH3 gas (as given by Jana and Herbert, 2023); C 1s at 290.84 eV in CH4 gas (as given by Wang and Chong, 2025); Cu 2p3/2 at 932.7 eV from the Fermi level in copper (as given by the X-Ray Data Booklet).", "known_errors": "Our lab check was on faces of metals, clean and with atoms or small molecules. r²SCAN missed 19 measured shifts of the substrate's own top atoms by 0.07 eV on average, or 20% of their mean size (RPBE by 0.06 eV and PBEsol by 0.06 eV), and by 0.1 at most, and had the right sign in 15 of the 15 of 0.2 eV or more. It missed 34 binding energies by 0.20 eV on average, or 0.05% (RPBE by 0.26 eV and PBEsol by 0.27 eV), and by 0.7 at most. In a change of those from one species or surface to another it missed by 0.29 eV, or 23% of the changes' mean size. That met our own marks. It had no case like this one, with such a species on this sort of substrate, so these values' errors may be larger. On the molecules by which we chose the PAW files, r²SCAN's shifts differed on average from those of all-electron PySCF, whose whole core relaxes, by 0.04 eV for N (1%; 8 molecules; 0.02 eV in the final-state part alone), 0.05 eV for C (1%; 10 molecules; 0.03 eV in the final-state part alone) and 0.09 eV for Cu (16%; 3 molecules; 0.10 eV in the final-state part alone). In tests on Al, Cu or Ru, a line moved by 0.02 eV on average and 0.07 at most with the holes twice as far apart, at the same coverage (6 holes, in PBEsol); by 0.01 eV on average and 0.02 at most with a finer k-mesh (6 holes, in PBEsol); by 0.04 eV on average and 0.14 at most with a cutoff of 600 eV and exact projectors (6 holes, in r²SCAN). At the top of a tall species the holes' distance moved one by 0.11 eV. No thicker slab of a metal was tested. No shift of a surface species from a free molecule was checked against measurements, and such a one also has the error of the face's vacuum level. The lines are for this coverage, and include the field of the species in the other cells. In three PBEsol tests outside metals, a quarter of the coverage moved a line by 0.14 to 0.37 eV, or 14 to 27% of the species' change to the vacuum level. A line also depends on its structure: bonds 0.02 Å shorter moved one molecule's Hf 4f by 0.22 eV.", "substrate": {"about": "Its own lines are of a hole in a supercell of 64 atoms of the bulk crystal, at the slab's calculated lattice. The scales' crystals have lattices of their own, so even a pure metal's line can differ a little from the one that sets its scale.", "binding_energy_eV": {"Cu 2p3/2": {"r²SCAN": 932.8, "RPBE": 932.81, "PBEsol": 932.81}}, "clean_face's_work_function_eV": {"r²SCAN": 4.85, "RPBE": 4.61, "PBEsol": 4.92}, "work_function_with_the_species_in_r²SCAN_eV": 3.82}, "lines": [{"line": "N 1s", "atom": "N1", "which_is": "N in NEt3 (which has no bond to the surface), bonded to 3 C", "atoms_like_it_with_itself": 1, "bond_lengths_ang": {"C": [1.44, 1.45, 1.45]}, "height_over_the_clean_face's_outermost_heavy_atom_ang": 3.5, "doubt": "The hole draws much of an electron from the slab, although its species has no bond to the surface. That state may be weak in a spectrum, whose main line would then lie higher.", "binding_energy_eV": {"r²SCAN": 398.91, "RPBE": 398.95, "PBEsol": 398.99}, "shifts": [{"from": "free NEt3's N bonded to 3 C", "eV": {"r²SCAN": -0.41, "RPBE": -0.59, "PBEsol": -0.42}, "initial-state_part_in_r²SCAN_eV": 1.98, "final-state_part_in_r²SCAN_eV": -2.39}], "in_r²SCAN": {"bader_charge_without_and_with_the_hole_e": [-1.14, -1.17], "species'_gain_of_bader_electrons_with_the_hole": 0.44, "correction_for_the_hole's_images_already_included_eV": -0.09}}, {"line": "C 1s", "atom": "C2", "which_is": "C in NEt3 (which has no bond to the surface), bonded to 2 H, N and C", "atoms_like_it_with_itself": 3, "bond_lengths_ang": {"H": [1.09, 1.14], "N": [1.45], "C": [1.51]}, "height_over_the_clean_face's_outermost_heavy_atom_ang": 3.2, "doubt": "The hole draws much of an electron from the slab, although its species has no bond to the surface. That state may be weak in a spectrum, whose main line would then lie higher.", "binding_energy_eV": {"r²SCAN": 285.33, "RPBE": 285.34, "PBEsol": 285.3}, "shifts": [{"from": "free NEt3's C bonded to 2 H, N and C", "eV": {"r²SCAN": -0.86, "RPBE": -1.03, "PBEsol": -0.87}, "initial-state_part_in_r²SCAN_eV": 1.51, "final-state_part_in_r²SCAN_eV": -2.37}], "in_r²SCAN": {"bader_charge_without_and_with_the_hole_e": [0.38, -0.76], "species'_gain_of_bader_electrons_with_the_hole": 0.45, "correction_for_the_hole's_images_already_included_eV": -0.07}}, {"line": "C 1s", "atom": "C3", "which_is": "C in NEt3 (which has no bond to the surface), bonded to 3 H and C", "atoms_like_it_with_itself": 3, "bond_lengths_ang": {"H": [1.09, 1.09, 1.09], "C": [1.51]}, "height_over_the_clean_face's_outermost_heavy_atom_ang": 3.5, "doubt": "With a hole in every cell the work function is under 2 eV, so the species probably draws too many electrons. In one such test, putting the holes twice as far apart cut those by 30%, and the line by 0.11 eV. The hole draws much of an electron from the slab, although its species has no bond to the surface. That state may be weak in a spectrum, whose main line would then lie higher.", "binding_energy_eV": {"r²SCAN": 284.93, "RPBE": 284.98, "PBEsol": 284.87}, "shifts": [{"from": "free NEt3's C bonded to 3 H and C", "eV": {"r²SCAN": -0.59, "RPBE": -0.74, "PBEsol": -0.6}, "initial-state_part_in_r²SCAN_eV": 1.27, "final-state_part_in_r²SCAN_eV": -1.86}], "in_r²SCAN": {"bader_charge_without_and_with_the_hole_e": [0.05, -1.12], "species'_gain_of_bader_electrons_with_the_hole": 0.4, "correction_for_the_hole's_images_already_included_eV": -0.12}}], "agreement_of_the_functionals": {"shifts_whose_sign_they_agree_on": 3, "shifts_whose_sign_they_disagree_on": 0, "their_mean_span": "0.17 eV, or 27% of the shifts' mean size"}, "structure": {"about": "In Å, with z along the outward normal. The atoms with lines are numbered, and the rest of the species and the slab's nearest atoms follow.", "cell_ang": [[10.07, 0.0, 0.0], [-5.035, 8.721, 0.0], [0.0, 0.0, 21.0]], "atoms": ["N1 0.00 0.00 0.00", "C2 -0.16 1.38 -0.39", "C3 -1.49 2.02 -0.02", "C 2.49 0.28 -0.03", "C 1.28 -0.55 -0.39", "C -1.12 -0.83 -0.39", "C -1.00 -2.30 -0.02", "H 2.56 1.20 -0.61", "H 3.39 -0.30 -0.25", "H 2.49 0.53 1.04", "H 1.28 -0.69 -1.52", "H 1.37 -1.55 0.02", "H -0.04 1.46 -1.51", "H 0.66 1.96 0.03", "H -2.32 1.62 -0.60", "H -1.44 3.09 -0.23", "H -1.70 1.89 1.05", "H -1.25 -0.76 -1.51", "H -2.03 -0.41 0.04", "H -1.96 -2.79 -0.24", "H -0.78 -2.42 1.04", "H -0.25 -2.82 -0.61", "Cu 1.26 -0.73 -3.54", "Cu -1.27 -0.73 -3.54", "Cu 0.00 1.46 -3.54", "Cu 2.52 1.46 -3.56", "Cu 0.00 -2.92 -3.56", "Cu -2.53 1.46 -3.56", "Cu -6.29 -0.73 -3.55", "Cu 2.51 5.81 -3.55", "Cu 3.77 -5.08 -3.55", "Cu 1.26 3.64 -3.55", "Cu -3.79 -0.73 -3.55", "Cu 2.52 -2.91 -3.55"]}, "run_times": ["the ground state of a slab in VASP, in PBEsol and then RPBE and then r²SCAN (86 atoms): 1,889 s on 16 vCPUs (Intel Xeon).", "a core hole of a slab in VASP, in PBEsol and then RPBE and then r²SCAN, 3 runs (86 atoms): 1,440 to 2,753 s each on 16 vCPUs (AMD EPYC)."]}